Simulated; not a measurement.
{"formula": "YP5", "space_group": "P2_1/m", "property": "quasiparticle band gap", "method": {"name": "G₀W₀ from r²SCAN, without phonons or spin–orbit coupling, but for the values that name the coupling", "program": "dft", "known_error": "In our tests on 44 semiconductors without heavy atoms, none an oxide, G₀W₀ from r²SCAN missed the measured band gap by 0.15 eV on average, and was more often too wide."}, "notes": ["For the gap with spin–orbit coupling, each band edge is moved as the coupling moves it in r²SCAN.", "The DFT code gives the quasiparticle levels, and our own scripts extrapolate them in plane waves and k-points and interpolate them onto a denser mesh of k-points.", "Coordinates of k are in the reciprocal axes of the conventional cell."], "caution": "Some of these results are doubtful; see the notes after them.", "structure": {"cell": {"a": 4.97, "b": 9.419, "c": 5.367, "beta": 102.24}, "sites": [["Y", "2e", 0.003, 0.25, 0.3475], ["P", "2e", 0.2809, 0.25, 0.8936], ["P", "4f", 0.2881, 0.5287, 0.4035], ["P", "4f", 0.3847, 0.5919, 0.0456]], "relaxed_in": "r²SCAN", "starting_structure": "a calculated one from the Materials Project"}, "values": {"band_gap_eV": 0.78, "gap_type": "indirect", "valence_top_at": "zone-boundary point k = (0.5, 0, 0)", "conduction_bottom_at": "zone-boundary point k = (0, 0, 0.5)", "least_direct_gap_eV": 1.38, "least_direct_gap_at": "zone-boundary point k = (0, 0, 0.5)", "numerical_error_eV": 0.05, "quasiparticle_weight_at_valence_top": 0.76, "quasiparticle_weight_at_conduction_bottom": 0.78, "gap_between_the_same_states_in_r²SCAN_eV": 0.34, "gap_between_the_same_states_with_bare_exchange_eV": 5.1, "band_gap_with_spin_orbit_eV": 0.78, "least_direct_gap_with_spin_orbit_eV": 1.38}, "ground_state": {"method": "r²SCAN", "program": "dft", "energy_above_hull_meV_per_atom": 0, "band_gap_eV": 0.33, "magnetic_order": "none"}, "notes_on_the_results": {"notes": ["Those differ slightly, which adds to the error of any difference between the runs, and can by itself fail a check.", "On 72 k-points, with the screening and the empty bands cut off at 100 eV, G₀W₀'s gap is an unconverged 0.71 eV. Extrapolating the mesh, from 32 and 72 points, changes that by 0.00 eV. Extrapolating the basis, by runs with harder PAW files and cutoffs of up to 260 eV on a coarser mesh, and by a remainder that is fitted to higher cutoffs in small cells, changes it by +0.06 eV. The numerical error is about ±0.05 eV, mostly from the basis.", "Spin–orbit coupling changes r²SCAN's gap by under 0.02 eV."]}, "run_times": {"this_property": ["G₀W₀@r²SCAN quasiparticle energies with their ground state, 2 runs (12 atoms, 593 bands, 100 eV screening cutoff): 22 s (32 k-points) and 54 s (72 k-points) on 16 vCPUs (AMD EPYC).", "G₀W₀@r²SCAN quasiparticle energies with their ground state (12 atoms, 4 k-points, 593 bands, 100 eV screening cutoff): 14 s on 4 vCPUs (AMD EPYC).", "G₀W₀@r²SCAN quasiparticle energies with their ground state, 2 runs (12 atoms, 4 k-points): 95 s (636 bands, 105 eV screening cutoff) and 4.9 min (1,218 bands, 165 eV screening cutoff) on 4 vCPUs (AMD EPYC).", "G₀W₀@r²SCAN quasiparticle energies with their ground state (12 atoms, 4 k-points, 2,373 bands, 260 eV screening cutoff): 9.2 min on 16 vCPUs (AMD EPYC).", "r²SCAN single point with band energies, 2 runs (12 atoms, 108 k-points): 12 s (bands at 1 k-point) and 13 s (bands at 31 k-points) on 4 vCPUs (AMD EPYC).", "r²SCAN+SOC single point with band energies (12 atoms, 60 k-points, with a search for the band edges over many further k-points): 14 s on 16 vCPUs (AMD EPYC).", "Together these used 3.3 vCPU-hours."]}}